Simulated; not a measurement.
{"formula": "Cd4TeSe3", "space_group": "R3m", "property": "electric field gradients and quadrupole couplings", "method": {"name": "r²SCAN+rVV10", "program": "dft", "known_error": "In our tests on 74 crystals, 83 quadrupole couplings of various elements lay typically 10% from the measured ones, and within 25% four times in five, though small ones can be far off."}, "notes": ["The gradients are for atoms at rest. Vzz is the tensor's principal value of largest size. A site's number counts its element's sites in the structure's order.", "Spin–orbit coupling is left out, which can move the gradients at and beside Te. In our tests it moved some heavy elements' by next to nothing, and Bi's in Bi₂Se₃ by over half.", "The remaining notes are on the crystal's structure and ground state.", "The ground state's two gaps alone don't show whether spin–orbit coupling has inverted the bands.", "With spin–orbit coupling a gap in r²SCAN+rVV10 is usually too narrow, unless the bands are inverted, so it needn't be nearer the real one than the gap without."], "caution": "The crystal's structure or ground state is in some doubt; see the notes after the results.", "values": {"sites": {"Cd1": {"Vzz_1e21_V_per_m2": -0.76, "asymmetry": 0.0, "Vzz_axis": "along c (towards a neighbouring Se)"}, "Cd2": {"Vzz_1e21_V_per_m2": 0.92, "asymmetry": 0.0, "Vzz_axis": "along c (towards a neighbouring Te)"}, "Cd3": {"Vzz_1e21_V_per_m2": -0.29, "asymmetry": 0.0, "Vzz_axis": "along c (towards a neighbouring Se)"}, "Cd4": {"Vzz_1e21_V_per_m2": -0.32, "asymmetry": 0.0, "Vzz_axis": "along c (towards a neighbouring Se)"}, "Te": {"Vzz_1e21_V_per_m2": 9.76, "asymmetry": 0.0}, "Se1": {"Vzz_1e21_V_per_m2": -1.45, "asymmetry": 0.0}, "Se2": {"Vzz_1e21_V_per_m2": -2.04, "asymmetry": 0.0}, "Se3": {"Vzz_1e21_V_per_m2": -2.0, "asymmetry": 0.0}}}, "structure": {"cell": {"a": 4.388, "c": 42.991}, "sites": [["Cd", "3a", 0, 0, 0], ["Cd", "3a", 0, 0, 0.2419], ["Cd", "3a", 0, 0, 0.4943], ["Cd", "3a", 0, 0, 0.747], ["Te", "3a", 0, 0, 0.3074], ["Se", "3a", 0, 0, 0.0612], ["Se", "3a", 0, 0, 0.5559], ["Se", "3a", 0, 0, 0.8085]], "relaxed_in": "r²SCAN+rVV10", "starting_structure": "a calculated one from the Alexandria database"}, "ground_state": {"method": "r²SCAN+rVV10", "program": "dft", "energy_above_hull_meV_per_atom": 14, "magnetic_order": "none"}, "notes_on_the_results": {"notes": ["The remaining notes are on the crystal's structure and ground state.", "Another structure of this formula, one from the Materials Project in space group Pmm2, lies 6 meV per atom below the crystal.", "In r²SCAN+rVV10, a gap as narrow as this crystal's is often half the real one, or less."]}, "run_times": {"this_property": ["r²SCAN+rVV10 single point with electric field gradients (8 atoms, 196 k-points): 28 s on 4 vCPUs (AMD EPYC)."]}}